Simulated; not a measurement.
{"formula": "K2MgZn2Se4", "space_group": "C2/m", "property": "refractive index and optical absorption", "method": {"name": "r²SCAN+rVV10 by independent particles, moved to HSE06's gap, without excitons, local fields, phonons or spin–orbit coupling", "program": "dft", "known_error": "In our tests on 54 crystals with direct gaps over 1.2 eV, it missed the refractive index measured below the gap by 3% on average, while Abbe numbers were about a quarter too high, and absorption near the edge was often only half the measured."}, "notes": ["The onsets share the error of HSE06's gap. In our tests on 150 semiconductors to which it gave 1 to 4 eV, HSE06 missed the measured gap by 0.3 eV on average, and was up to about 1 eV too narrow in ionic ones.", "The remaining notes are on the crystal's structure and ground state.", "The gap in r²SCAN+rVV10 is typically 20 to 30% too narrow, by our tests."], "structure": {"cell": {"a": 15.407, "b": 3.964, "c": 7.649, "beta": 108.75}, "sites": [["K", "4i", 0.1236, 0, 0.5439], ["Mg", "2a", 0, 0, 0], ["Zn", "4i", 0.3283, 0, 0.019], ["Se", "4i", 0.2082, 0, 0.1869], ["Se", "4i", 0.4816, 0, 0.2268]], "relaxed_in": "r²SCAN+rVV10", "starting_structure": "a calculated one from the Alexandria database"}, "values": {"refractive_index_at_long_wavelengths": 2.24, "electronic_permittivity": 5.02, "refractive_index_at_589_nm": 2.35, "refractive_index_at_589_nm_by_polarisation": {"at 8° from c": 2.3, "along b": 2.36, "nearly perpendicular to the bc plane": 2.39}, "birefringence_at_long_wavelengths": 0.076, "birefringence_at_589_nm": 0.094, "abbe_number": 15, "onset_of_direct_absorption_at_1_per_μm_eV": 3.11, "onset_above_band_gap_eV": 0.16, "onset_of_direct_absorption_at_10_per_μm_eV": 4.22, "direct_absorption_at_589_nm_per_μm": 0, "efficiency_of_an_ideal_solar_cell_0.5_μm_thick_by_direct_absorption_percent": 3.3}, "ground_state": {"method": "r²SCAN+rVV10", "program": "dft", "energy_above_hull_meV_per_atom": 0, "magnetic_order": "none"}, "notes_on_the_results": {"notes": ["Every transition is moved up by 0.47 eV, which makes the least direct gap 3.02 eV, as in HSE06. The band gap in HSE06 is 2.95 eV, and without phonons nothing is absorbed between the two.", "The transition across r²SCAN+rVV10's least direct gap, at Γ, is allowed: its Kane energy 2|p|²/m is 2.60 eV, as a mean over polarisations. Another strong transition lies only 0.08 eV higher, and isn't counted.", "Some polarisation reaches 1 per μm at 3.05 eV, and at 3.35 eV all of them do, a spread of 0.31 eV. The first polarisation lies at 35° from c and the last at 51° from c, 86° apart.", "Up to 10 eV, the mean ε₂, smoothed by 0.1 eV, has a peak of 9.1 at 6.8 eV.", "Sunlight (AM1.5G) offers 2.1 mA/cm² above the band gap of 2.95 eV, of which a film 500 nm thick on a mirror, with no reflection at its front, absorbs 1.4 by direct transitions. With only the radiative loss of a perfect absorber with that gap, a film's efficiency would be 3.3%."]}, "run_times": {"this_property": ["HSE06 single point with band energies (9 atoms, 48 k-points, bands at 2 k-points): 26 s on 16 vCPUs (Intel Xeon).", "r²SCAN+rVV10 single point with independent-particle optics (9 atoms, 80 k-points, 99 bands, k·p interpolation between the k-points): 75 s on 4 vCPUs (Intel Xeon).", "r²SCAN+rVV10 single point with independent-particle optics (9 atoms, 80 k-points, 1 k-point for the optics, 19 empty bands): 49 s on 4 vCPUs (Intel Xeon).", "Together these used 15 vCPU-minutes."]}}